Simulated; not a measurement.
{"formula": "MoBr3", "space_group": "P6_3/mcm", "property": "relaxed structure and ground state", "method": {"name": "PBE+U (U = 4.38 eV on Mo)", "program": "dft", "in_general": "The crystal is relaxed with density functional theory in a plane-wave PAW code, using PBE+U, with spin. That is PBE, a GGA functional, with Dudarev's U of 2.4 eV on V, 2.8 eV on Cr, 3.9 eV on Mn, 3.5 eV on Fe, 3.32 eV on Co, 6.2 eV on Ni, 4.38 eV on Mo and 6.2 eV on W. DFT starts from a learned potential's guess (PET-MAD or PET-OMat) where that lies near the starting structure, and from the starting structure too where the guess goes far. A few collinear magnetic orders are tried wherever a moment survives, and the relaxation keeps the starting symmetry unless such an order, or an order of the orbitals, lowers it. All this is at 0 K, for perfectly ordered crystals, without zero-point energy, spin–orbit coupling or long-range dispersion forces. Each U acts on the metal's d orbitals, made orthogonal to its neighbours' orbitals. The values are those that Wang et al. use (2021, Sci. Rep. 11, 15496), but we refitted V's, Cr's and Fe's to measured enthalpies, since theirs act on other orbitals and are too strong on these. With a U the d electrons can settle in several states. So where a magnetic ion's electrons have a choice of orbitals, or a magnet has little or no gap, the DFT code searches for the lowest state within the cell. Where its orbitals have less symmetry than the crystal, the atoms are free to follow.", "caveats": ["The reference energies of O₂, F₂, Cl₂ and each metal with a U, and most values of U, were fitted to measured formation enthalpies, which may have included this crystal's."]}, "caution": "Some of these results are doubtful; see the notes after them.", "structure": {"cell": {"a": 7.433, "c": 6.626}, "sites": [["Mo", "2b", 0, 0, 0], ["Br", "6g", 0.278, 0, 0.25]], "relaxed_in": "PBE+U (U = 4.38 eV on Mo)", "starting_structure": "a measured one from the Crystallography Open Database", "before_relaxation": {"space_group": "Pmmn", "origin_choice": 2, "cell": {"a": 6.077, "b": 11.442, "c": 6.605}, "sites": [["Mo", "4f", 0.0135, 0.25, 0.2461], ["Br", "2a", 0.25, 0.25, 0.9273], ["Br", "2b", 0.25, 0.75, 0.4427], ["Br", "4e", 0.25, 0.0896, 0.4069], ["Br", "4e", 0.25, 0.5955, 0.9082]]}}, "values": {"volume_Å3_per_atom": 39.63, "density_g_per_cm3": 3.52, "formation_energy_eV_per_atom": -0.756, "band_gap_eV": 3.08, "least_direct_gap_eV": 3.1, "magnetic_order": "antiferromagnetic", "net_spin_moment_μB_per_formula_unit": 0.0, "largest_atomic_spin_moment_μB": 2.35}, "measured": ["The calculation began from the structure of COD 4000455 (Merlino et al., Chemistry of Materials, 2004, doi:10.1021/cm049235q)."], "notes_on_the_results": {"notes": ["Relaxed MoBr₃: space group P6_3/mcm, 8 atoms in the primitive cell, 39.63 Å³ per atom, 3.52 g/cm³", "The crystal began in space group Pmmn with 16 atoms in the primitive cell, and ended within 0.03 Å of this higher symmetry.", "Neighbours: Mo has 6 Br at 2.65 Å and 2 Mo at 3.31 Å [MoBr₆ octahedron, angles 85 to 95°]. Br has 2 Mo at 2.65 Å (77° apart).", "The strongest bonds, judged by their lengths, form chains, and the shortest contact between those is Br–Br at 4.68 Å.", "DFT ends in this structure both from the starting structure and from a learned potential's guess.", "Formation energy: −0.756 eV per atom, from Mo's fitted energy and solid Br₂ (space group Cmce).", "Magnetism: antiferromagnetic, with no net moment. Spins are opposed in all of the Mo–Mo pairs at 3.31 Å. The spins form alternating (1 −1 2) layers, 2.9 Å apart. The moments within atomic spheres, whose radii are about 0.4 of each atom's shortest bond and so grow with it, are Mo ±2.35 μB.", "This is the lowest state found from 19 collinear starts. On the structure relaxed from parallel spins, rougher runs with fewer k-points give the states these energies in meV per Mo, by the share of Mo–Mo pairs that are opposed: this order (all at 3.41 Å, none at 6.81 Å and 2/3 at 7.39 Å), −55; all at 3.41 Å, none at 6.81 Å and 1/3 at 7.39 Å, −55; all at 3.41 Å, none at 6.81 Å and none at 7.39 Å, −55; half at 3.41 Å, none at 6.81 Å and 1/3 at 7.39 Å, −27; parallel, 0. With each relaxed and with the full k-points, this state lies 70 meV per Mo below parallel spins. The list leaves out further states, from −27 up.", "Occupations of the d shells' natural orbitals, out of 1 for each spin, with U = 4.38 eV on Mo: Mo, majority 0.99 × 2, 0.98, 0.42 × 2 and minority 0.29 × 2, 0.10, 0.08 × 2.", "Band gap (PBE+U): 3.08 eV, indirect. The least direct gap is 3.10 eV. That is in the zone of the magnetic cell, which is twice as large as the crystal's primitive cell and folds its bands."], "on_the_method": {"caveats": ["Its layers, chains or molecules are all but unbound in this functional, so its volume probably depends on where the relaxation stopped."]}}, "run_times": {"this_calculation": ["PBE+U single point, 20 runs (spin-polarised): from 10 s (16 atoms, 12 k-points, light settings) to 30 s (32 atoms, 8 k-points, light settings) on 4 vCPUs (AMD EPYC), summing to 6.0 min.", "PBE+U single point, 2 runs (32 atoms, spin-polarised, light settings): 10 s (32 k-points) and 11 s (24 k-points) on 16 vCPUs (AMD EPYC).", "PBE+U search for the lowest filling of the orbitals (16 atoms, 8 k-points, spin-polarised, light settings): 80 s on 4 vCPUs (AMD EPYC).", "PBE+U relaxation, 8 runs (spin-polarised): from 11 s (16 atoms, 18 k-points, 2 steps) to 40 s (16 atoms, 18 k-points, 8 steps) on 16 vCPUs, summing to 3.2 min.", "PBE+U relaxation, 2 runs (16 atoms, spin-polarised): 13 s (12 k-points, 2 steps) and 32 s (18 k-points, 7 steps) on 4 vCPUs (AMD EPYC).", "PBE+U single point, 5 runs (16 atoms, light settings): from 5 s to 33 s (both of those: 12 k-points) on 4 vCPUs (AMD EPYC), summing to 1.9 min.", "PBE+U single point with band energies, 2 runs (16 atoms, 64 k-points, spin-polarised): 15 s (bands at 15 k-points) and 61 s (bands at 49 k-points) on 16 vCPUs.", "Together these used 1.9 vCPU-hours."]}}